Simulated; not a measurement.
{"formula": "V3AuC", "space_group": "Pm-3m", "property": "Mössbauer parameters", "of": {"nucleus": "197Au"}, "method": {"name": "r²SCAN", "program": "dft", "known_error": "Those of linear gold(I) were 11 to 38% too small, and those of square-planar gold(III) up to 1.9 mm/s off, most of all where the measured one is near zero. These runs use the DFT code's usual PAW data, as the ground state did."}, "notes": ["The hyperfine field rests on the calculated magnetic order, leaves out its orbital and dipolar parts, which can be as large, and isn't given as a value. It has hardly been tested at this nucleus, and may be several times off.", "Spin–orbit coupling is left out, which can move the gradients at and beside Au. In our tests it moved some heavy elements' by next to nothing, and Bi's in Bi₂Se₃ by over half.", "The gradients are those of the magnetic state, whose order, uneven filling of the orbitals or slight distortion can give a site a gradient or an asymmetry that the structure's symmetry forbids.", "The line was fitted to shifts from −1.47 to +2.45 mm/s, so one outside that range may be further off.", "The remaining notes are on the crystal's structure and ground state.", "r²SCAN can give a metal moments that are too large, or that the real one lacks, and can choose the wrong order."], "caution": "The crystal's structure or ground state is in some doubt; see the notes after the results.", "values": {"sites": {"Au": {"isomer_shift_mm_per_s": null, "quadrupole_splitting_mm_per_s": 0.12, "Vzz_1e21_V_per_m2": 1.16, "asymmetry": 0, "Vzz_axis": "along ⟨100⟩", "contact_hyperfine_field_T": null}}}, "structure": {"cell": {"a": 4.013}, "sites": [["V", "3c", 0, 0.5, 0.5], ["Au", "1a", 0, 0, 0], ["C", "1b", 0.5, 0.5, 0.5]], "relaxed_in": "r²SCAN", "starting_structure": "a calculated one from the Alexandria database"}, "ground_state": {"method": "r²SCAN", "program": "dft", "energy_above_hull_meV_per_atom": 23, "magnetic_order": "antiferromagnetic"}, "notes_on_the_results": {"notes": ["The parameters are for atoms at rest. Velocities are for the γ ray of 77.3 keV. The splitting has the sign of eQVzz, for the ground level's tabulated quadrupole moment Q of +547 mb (Stone, IAEA, INDC(NDS)-0833, 2021).", "At Au the isomer shift comes out as +4.55 mm/s.", "At Au the calculation gives a contact hyperfine field of size 29.5 T.", "By Löwdin's projections in the DFT code, Au's d orbitals hold 9.52 electrons, and dxy + dx²−y² − (dxz + dyz)/2 − dz² is −0.01, with z along the axis of Vzz. These counts move charge from anions to cations, so they compare only between sites with like neighbours, and to about 0.03 electron. A positive imbalance makes Vzz more positive, but uneven p orbitals, which aren't counted, often outweigh it.", "The isomer shift is against a source in Pt, from the density at the nucleus by a straight line that is fitted to the measured shifts of 12 sites. It misses those by nearly a fifth of their range, so the shift isn't given as a value.", "The structure's symmetry would allow no gradient at Au, but the magnetic order, or a distortion too slight to be shown, breaks that symmetry.", "The remaining notes are on the crystal's structure and ground state.", "In its magnetic order, a distortion shifts atoms by up to 0.01 Å, which is averaged out in the structure that is given."]}, "run_times": {"this_property": ["r²SCAN single point with electric field gradients (10 atoms, 3,072 k-points, spin-polarised): 93 s on 16 vCPUs (Intel Xeon).", "r²SCAN single point with electric field gradients on a coarser k-mesh as a check (10 atoms, 1,440 k-points, spin-polarised): 2.2 min on 4 vCPUs (Intel Xeon).", "r²SCAN single point (10 atoms, 864 k-points, spin-polarised): 60 s on 16 vCPUs (AMD EPYC).", "Together these used 50 vCPU-minutes."]}}